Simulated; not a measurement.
{"formula": "Na3U2TaN6", "space_group": "C2/m", "property": "relaxed structure and formation energy", "method": {"name": "r²SCAN", "program": "dft", "known_error": "On compounds of Pa to Cm in our tests, with or without rVV10, it missed over 50 measured formation enthalpies by 0.07 to 0.08 eV per atom and 147 volumes by 2.2% on average. Its competing phases and elements may have used any of our builds. Put on one zero, their energies agreed within 0.13 meV per atom in nine of ten, but about one magnetic run in fifty ended in another state."}, "notes": ["A learned potential took the relaxation's first steps, and DFT finished it. No distortion of lower symmetry was looked for, except any that an order of spins or orbitals brings, so the crystal may be unstable against one.", "The values with spin–orbit coupling rest on a further run, with no atom moved and the spins started along c. All the others leave it out. With Pa to Cm we haven't tested the coupling's effect on the formation energy against measurement, and it can differ much between functionals and between programs.", "The hull is built from a list of measured and predicted phases of these elements, in the same method. Most of those were relaxed by a learned potential and then loosely by DFT, which in a few left the potential's cell as it was.", "In our tests the cohesive energies of 22 transition metals missed by 0.4 eV per atom on average, and a compound carries its elements' errors in proportion.", "In our tests the cohesive energies of Th to Cm missed by up to 1 eV per atom.", "A label such as Na1 counts that element's sites, in the structure's order.", "The formation energy is relative to bcc Na, α-U, bcc Ta and N₂ molecules.", "Our list of phases has no other structure of this formula, so none was compared.", "A partly filled 5f shell has several states in r²SCAN, and a calculation can end in one that is up to 0.1 eV per atom above the lowest, with another gap and another ranking of the magnetic orders. In our tests against measurement, r²SCAN bound U₂N₃ too strongly, by 0.12 to 0.15 eV per atom, though it had UN's formation energy right.", "The moments on uranium are the spins alone, without the orbital moment, which opposes the spin and is usually as large or larger. The real moments on uranium, and their order, may be quite different, or they may vanish.", "Uranium has no stable isotope, so this crystal is radioactive.", "r²SCAN can choose the wrong magnetic order, or give one to a crystal that really has none."], "values": {"formation_energy_eV_per_atom": -1.211, "energy_above_hull_meV_per_atom": 10, "cohesive_energy_eV_per_atom": 5.45, "band_gap_eV": 0.68, "gap_is_direct": true, "least_direct_gap_eV": 0.68, "density_g_per_cm3": 8.06, "volume_Å3_per_atom": 13.91, "magnetic_order": "antiferromagnetic", "kind_of_order_is_decided_in_this_method": true, "net_moment_μB_per_formula_unit": 0.0, "formation_energy_with_spin_orbit_eV_per_atom": -1.237, "band_gap_with_spin_orbit_eV": 0.59, "dimensions_of_bonding": 3, "is_polar": false, "nearest_neighbours_Å": {"Ta–N": 2.14, "U–N": 2.26, "Na–N": 2.56}, "neighbours": {"Na1": "6 N (4 at 2.60 and 2 at 2.69 Å) [NaN₆ octahedron, angles 77 to 103°]", "Na2": "6 N (2 at 2.56, 2 at 2.59 and 2 at 2.74 Å) [NaN₆ octahedron, angles 77 to 102°]", "U": "6 N at 2.26 Å, 3 U (2 at 3.37 and 1 at 3.38 Å) and 3 Ta at 3.37 Å [UN₆ octahedron, angles 77 to 100°]", "Ta": "6 N at 2.14 Å and 6 U at 3.37 Å [TaN₆ octahedron, angles 83 to 97°]", "N1": "1 Ta at 2.14 Å, 2 U at 2.26 Å and 3 Na (2 at 2.56 and 1 at 2.69 Å)", "N2": "1 Ta at 2.14 Å, 2 U at 2.26 Å and 3 Na (1 at 2.59, 1 at 2.60 and 1 at 2.74 Å)"}, "shortest_distances_of_other_pairs_Å": {"Na–Na": 3.25, "Na–Ta": 3.4, "Na–U": 3.43}, "lowest_mixture_of_other_formulas": [{"formula": "NaUN2", "space_group": "R-3m", "share_of_atoms": 0.667, "formation_energy_eV_per_atom": -1.274, "structure_is_from": "Alexandria"}, {"formula": "NaTaN2", "space_group": "R-3m", "share_of_atoms": 0.333, "formation_energy_eV_per_atom": -1.116, "structure_is_from": "the Materials Project"}], "energy_above_that_mixture_meV_per_atom": 10}, "structure": {"cell": {"a": 5.838, "b": 10.119, "c": 5.974, "beta": 108.85}, "sites": [["Na", "2a", 0, 0, 0], ["Na", "4g", 0, 0.3396, 0], ["U", "4h", 0, 0.1668, 0.5], ["Ta", "2d", 0, 0.5, 0.5], ["N", "4i", 0.2436, 0, 0.6877], ["N", "8j", 0.2213, 0.341, 0.6883]], "relaxed_in": "r²SCAN", "before_relaxation": {"source": "a calculated one from the Alexandria database", "space_group": "C2/m", "cell": {"a": 5.836, "b": 10.118, "c": 6.029, "beta": 108.66}, "sites": [["Na", "2a", 0, 0, 0], ["Na", "4g", 0, 0.3398, 0], ["U", "4h", 0, 0.1668, 0.5], ["Ta", "2d", 0, 0.5, 0.5], ["N", "4i", 0.2392, 0, 0.6866], ["N", "8j", 0.2229, 0.339, 0.6868]]}}, "notes_on_the_results": {"notes": ["Through its 6 N, each Na shares edges with 6 Na, 4 U and 2 Ta, and corners with 4 U and 2 Ta. Through its 6 N, U shares edges with 6 Na, 3 U and 3 Ta, and corners with 6 Na. Through its 6 N, Ta shares edges with 6 Na and 6 U, and corners with 6 Na.", "The band gap is direct, at Γ. The valence bands are as high at the zone-boundary point k = (0, 1, 0), to within 0.01 eV. r²SCAN puts the filled 5f levels of uranium too high and the empty ones too low, so the real gap may be much wider than r²SCAN's. Here k is in the reciprocal axes of the conventional cell.", "Spin–orbit coupling changes the gap by at most a third, and on average narrows the direct gaps by under a third of the least one, so the bands are taken not to be inverted by it."]}, "run_times": {"relaxation_and_ground_state": ["The learned potential PET-OMat, first guess at the structure, which DFT may not use (12 atoms): 10 s on 4 vCPUs (AMD EPYC).", "r²SCAN single point, 6 runs (12 atoms): from 14 s (96 k-points, spin-polarised, light settings) to 27 s (80 k-points, spin-polarised, light settings) on 4 vCPUs, summing to 2.2 min.", "r²SCAN single point, 13 runs (spin-polarised): from 6 s (24 atoms, 40 k-points, light settings) to 24 s (24 atoms, 48 k-points, light settings) on 16 vCPUs, summing to 2.6 min.", "r²SCAN relaxation, 2 runs (12 atoms, spin-polarised): 31 s (5×5×5 k-mesh, 6 steps) and 93 s (240 k-points, 4 steps) on 16 vCPUs (AMD EPYC).", "r²SCAN single point with band energies, 2 runs (12 atoms, 240 k-points, spin-polarised): 43 s (bands at 20 k-points) and 1.9 min (bands at 241 k-points) on 16 vCPUs.", "r²SCAN single point with band energies (12 atoms, 80 k-points, bands at 10 k-points, spin-polarised): 28 s on 4 vCPUs (AMD EPYC).", "r²SCAN+SOC single point with band energies, 2 runs (12 atoms, 80 k-points): 20 s (with a search for the band edges over many further k-points) and 26 s (bands at 10 k-points) on 16 vCPUs (AMD EPYC).", "Together these used 2.3 vCPU-hours."]}}